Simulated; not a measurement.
{"formula": "In(SeO3)(OH)", "space_group": "P-1", "property": "surface energy and band edges", "of": {"face": "(0 1 0)", "termination": "2 O, with Se at 0.61 Å beneath it as cut"}, "method": {"name": "r²SCAN on a slab, with HSE06 for the band edges that are marked so", "program": "dft", "known_error": "In our tests on ten faces, ionisation energies were on average 0.4 eV off in HSE06 and 0.8 in r²SCAN, and up to 1.1 and 1.7 too low (MgO), and seven faces' affinities 0.3 and 0.4 eV off on average, and up to 0.9 and 1.2; the surface energy is untested."}, "notes": ["The band edges are the crystal's own, and leave out the face's states in the gap.", "The cut breaks 4.4 In–O (2.23 Å) bonds per nm², for the two new faces together.", "The slab is bare and stoichiometric. A learned potential (PET-OMat) chose its cut and starting positions, from which r²SCAN relaxed it, with its middle held. A reconstruction may have been missed.", "The remaining notes are on the crystal's structure and ground state.", "The gap in r²SCAN is typically 20 to 30% too narrow, by our tests."], "caution": "The crystal's structure or ground state is in some doubt; see the notes after the results.", "values": {"surface_energy_J_per_m2": 0.28, "ionisation_energy_eV": 7.25, "electron_affinity_eV": 3.02, "ionisation_energy_hse06_eV": 7.87, "electron_affinity_hse06_eV": 2.71, "gap_at_face_eV": 4.11, "filled_surface_states_above_valence_top_eV": 0.13, "tensile_surface_stress_averaged_over_directions_N_per_m": 0.1, "outer_atoms_move_out_from_slab_middle_A": {"O": {"least": -0.1, "greatest": 0.01}}}, "structure": {"cell": {"a": 5.686, "b": 8.051, "c": 8.171, "alpha": 87.96, "beta": 79.69, "gamma": 83.1}, "sites": [["In", "2i", 0.1075, 0.0211, 0.1857], ["In", "2i", 0.308, 0.6853, 0.4862], ["H", "2i", 0.1564, 0.2393, 0.3918], ["H", "2i", 0.4873, 0.0792, 0.6972], ["Se", "2i", 0.102, 0.3596, 0.765], ["Se", "2i", 0.4285, 0.7297, 0.8817], ["O", "2i", 0.0082, 0.2146, 0.3598], ["O", "2i", 0.1432, 0.1565, 0.7074], ["O", "2i", 0.151, 0.5647, 0.3056], ["O", "2i", 0.1677, 0.8656, 0.959], ["O", "2i", 0.3269, 0.4367, 0.615], ["O", "2i", 0.3549, 0.8826, 0.3148], ["O", "2i", 0.36, 0.1806, 0.0469], ["O", "2i", 0.4737, 0.7852, 0.678]], "relaxed_in": "r²SCAN", "starting_structure": "a calculated one from the Materials Project", "slab": {"atoms": 84, "thickness_A": 24.0, "surface_cell": {"a": 5.69, "b": 8.17, "gamma": 100.3}}}, "ground_state": {"method": "r²SCAN", "program": "dft", "energy_above_hull_meV_per_atom": 0, "magnetic_order": "none"}, "notes_on_the_results": {"notes": ["The remaining notes are on the crystal's structure and ground state.", "Learned potentials relaxed some other structures of this formula and put them higher, and DFT didn't calculate them, so one may still be lower."]}, "run_times": {"this_property": ["The learned potential PET-OMat, first guess at the structure, which DFT may not use (28 atoms): 6 s on 4 vCPUs (AMD EPYC).", "The learned potential PET-OMat, screening and relaxations of candidate slabs, 3 runs (at most 128 atoms): from 2.7 min (1 face) to 11 min (12 faces) on 16 vCPUs, summing to 18 min.", "r²SCAN relaxation in a fixed cell, 6 runs (6 k-points, cell with vacuum): from 40 s (56 atoms, 6 steps) to 2.2 min (84 atoms, 10 steps) on 16 vCPUs (Intel Xeon), summing to 6.4 min.", "r²SCAN single point, 12 runs: from 7 s (28 atoms, 48 k-points) to 69 s (84 atoms, 12 k-points, cell with vacuum) on 16 vCPUs (Intel Xeon), summing to 6.1 min.", "r²SCAN single point with band energies, 3 runs (84 atoms, cell with vacuum): from 80 s to 1.9 min (both of those: 12 k-points, bands at 29 k-points) on 16 vCPUs (Intel Xeon), summing to 4.9 min.", "r²SCAN single point with band energies, 2 runs (28 atoms, bands at 1 k-point): 18 s (18 k-points) and 22 s (24 k-points) on 4 vCPUs (Intel Xeon).", "HSE06 single point, 4 runs: from 37 s (28 atoms, 18 k-points) to 2.7 min (56 atoms, 6 k-points, cell with vacuum) on 16 vCPUs (Intel Xeon), summing to 7.0 min.", "Together these used 11 vCPU-hours.", "These runs were for 3 cuts of its faces together."]}}